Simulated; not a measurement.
{"formula": "NiMn2Te4", "space_group": "Fd-3m", "property": "magnetic ground state among collinear orders", "method": {"name": "r²SCAN", "program": "dft", "known_error": "On metals of V to Ni other than oxides and halides in our tests, it told rightly whether a magnet has a net moment or is an antiferromagnet in 82 of 96, made strong magnets' net moments 14% too large on average, and gave moments to 13 of 22 that have no magnetic order. Its competing phases and elements may have used any of our builds. Put on one zero, their energies agreed within 0.13 meV per atom in nine of ten, but about one magnetic run in fifty ended in another state."}, "notes": ["The moments are spins alone, and a site's is that within a sphere whose radius is about 0.4 of its atom's shortest bond.", "The values with spin–orbit coupling rest on a further run, with no atom moved and the spins started along c. All the others leave it out.", "The polarisation is averaged over about 0.1 eV.", "Moments that are too large can reverse the polarisation's sign, as they do in iron.", "In our tests r²SCAN made most magnetic metals' net moments too large, a few by over half. A weak moment can be several times too large, and even a large one may not be real."], "caution": "Some of these results are doubtful; see the notes after them.", "values": {"magnetic_order": "ferrimagnetic", "kind_of_order_is_decided_in_this_method": true, "net_moment_μB_per_formula_unit": 6.26, "magnetisation_T": 0.42, "site_moments_μB": {"Ni": -0.83, "Mn": 3.92, "Te": -0.13}, "spin_polarisation_at_fermi_level_percent": 77, "with_spin_orbit": {"sizes_of_spin_moments_μB": {"Ni": 0.83, "Mn": 3.92}, "net_spin_moment_μB_per_formula_unit": 6.3}, "without_it_on_the_same_k_points": {"sizes_of_spin_moments_μB": {"Ni": 0.83, "Mn": 3.92}, "net_spin_moment_μB_per_formula_unit": 6.3}, "list_of_orders": [{"order": "parallel spins on Mn with Ni opposed", "energy_meV_per_magnetic_atom": 0}, {"order": "spins opposed in 1/4 of the Mn–Mn pairs at 3.96 Å and half at 6.85 Å (0.6 μB on only half of the Ni)", "energy_meV_per_magnetic_atom": 61}, {"order": "spins opposed in 2/3 of the Mn–Mn pairs at 3.96 Å and 2/3 at 6.85 Å (no moment on Ni)", "energy_meV_per_magnetic_atom": 63}, {"order": "spins opposed in 1/3 of the Mn–Mn pairs at 3.96 Å and 2/3 at 6.85 Å (0.5 μB on only half of the Ni)", "energy_meV_per_magnetic_atom": 75}]}, "structure": {"origin_choice": 2, "cell": {"a": 11.194}, "sites": [["Ni", "8a", 0.125, 0.125, 0.125], ["Mn", "16d", 0.5, 0.5, 0.5], ["Te", "32e", 0.253, 0.253, 0.253]], "relaxed_in": "r²SCAN", "starting_structure": "a calculated one from the Alexandria database"}, "ground_state": {"method": "r²SCAN", "program": "dft", "energy_above_hull_meV_per_atom": 68}, "notes_on_the_results": {"notes": ["By their coarse meshes of k-points, the list's energies can be several meV off.", "Spins are parallel out to 3.96 Å, and opposed in all of the Mn–Ni pairs at 4.64 Å and in none of the Ni–Ni pairs at 4.85 Å.", "This is the lowest state found from 14 collinear starts. The list's distances and energies, per Ni or Mn atom, are from rougher runs with fewer k-points, on the structure relaxed from parallel spins. With the two compared states relaxed and with the full k-points, the best other state whose large spins aren't parallel lies 56 meV per Ni or Mn atom higher. The list leaves out further states, from +88 up."]}}